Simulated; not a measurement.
{"material": "amorphous Al₅₅Si₄₅ oxide", "nominal_atomic_percent": {"Al": 20.18, "O": 63.3, "Si": 16.51}, "how_its_cells_were_made": "The learned potential PET-MAD-S 1.6 cooled 6 melts of about 99 atoms (starting temperature 3800 to 4000 K) at 83 to 87 K/ps, with its pressure corrected to DFT's, to 45% of their starting temperature, and then to 300 K in a few ps. VASP, in r²SCAN+rVV10 without spin, then relaxed each glass's atoms and volume at 0 K. Springs kept the hot anions from pairing. So fast a quench leaves more disorder than a real glass has, and the composition may really crystallise or unmix.", "cells": 6, "density": {"method": "The volume that VASP's r²SCAN+rVV10 gave after the learned potential's quench.", "known_error": "It was 4% from the measured density (root mean square) in 45 oxide glasses and dense films.", "g_per_cm3": 2.65}, "thermal_conductivity": {"method": "Calculated by the harmonic theory of Allen and Feldman, in r²SCAN+rVV10 without spin, by our plane-wave PAW DFT code. That relaxed each cell's atoms again at its volume, to 0.003 eV/Å, and found its force constants by perturbation theory, at 500 eV and Γ. They were interpolated to 4×4×4 wavevectors, with the long-ranged forces of the Born charges. A mode's diffusivity sums its couplings to the others by the heat flux, and we gave that sum's delta function a Gaussian's standard deviation of 1.5 to 1.6 meV, which is four spacings of the lower half of the modes. The modes have Bose–Einstein statistics, and the structure is frozen at every temperature. Anharmonicity, the long free paths of sound waves, any electrons' heat and a film's interfaces are left out.", "known_error": "It usually reads low, and it failed its check on films. For about 55 bulk oxide glasses at room temperature, it gave a median 0.8 of the measured value, and 0.65 to 1.1 for eight in ten. About a quarter of those were measured as diffusivities, which we multiplied by our own heat capacities. For 19 oxide and nitride films the median was 0.8 too, but that range was 0.5 to 1.6, and it predicted the changes between one laboratory's films no better than assuming none. In–Zn and In–Ga–Zn oxides read 0.45 to 0.75, and no oxide of Hf or Zr could be checked. Other temperatures are nearly unchecked, and the cold values can be much lower still, as Si₃N₄'s was at 100 K.", "numerical_tests": "In tests on three to fourteen oxide cells each, other k-points, a higher cutoff or HSE06 moved the value at 300 K by under 2%. Twice the atoms moved Al₂O₃'s by 2%, and SiO₂'s by −1 ± 8%. VASP's force constants, with our own sum, agreed within 3% in two cells.", "cautions": ["Some of these results are doubtful; see the notes after them."], "at_300_k_w_per_m_k": 1.06, "its_standard_error_over_the_cells": 0.04, "by_cell_at_300_k_w_per_m_k": {"1": 1.09, "2": 1.04, "3": 1.18, "4": 1.12, "5": 1.05, "6": 0.9}, "thermal_diffusivity_at_300_k_mm2_per_s": 0.526, "by_temperature_w_per_m_k": {"100 K": 0.473, "150 K": 0.694, "200 K": 0.856, "250 K": 0.975, "300 K": 1.06, "400 K": 1.18, "500 K": 1.25, "600 K": 1.3}, "notes_on_the_results": {"cautions": ["In cell 5, some interpolated modes away from Γ are imaginary, and are left out."]}}, "minimum_thermal_conductivity": {"method": "Cahill and Pohl's formula, for comparison, with the speeds of sound from Voigt's averages of VASP's r²SCAN+rVV10 elastic constants. For those a learned potential proposed how the ions follow a strain.", "known_error": "For about 75 oxides and nitrides, the value at 300 K was a median 1.0 times the measured one, and 0.7 to 1.6 for eight in ten. Such cells' Young's moduli average about a fifth under the measured ones, so the speeds are probably a tenth low.", "longitudinal_and_transverse_speeds_km_per_s": [6.62, 3.83], "at_300_k_w_per_m_k": 1.2, "at_high_temperature_w_per_m_k": 1.5}, "thermodynamics": {"method": "Our harmonic sums over the same r²SCAN+rVV10 modes of our DFT code, at constant volume.", "known_error": "They weren't checked against measurements. They leave out anharmonicity, expansion, the glass transition and the configurational entropy.", "heat_capacity_j_per_g_k": {"100 K": 0.251, "150 K": 0.413, "200 K": 0.552, "250 K": 0.668, "300 K": 0.763, "400 K": 0.902, "500 K": 0.993, "600 K": 1.05}, "vibrational_entropy_at_300_k_j_per_k_and_mole_of_atoms": 13.8, "zero_point_energy_mev_per_atom": 97.6}, "vibrations": {"method": "Our sums over the same harmonic r²SCAN+rVV10 modes and Allen–Feldman diffusivities of our DFT code, with the cells pooled. A participation ratio is 1 where all atoms share a mode's energy equally.", "known_error": "They weren't checked against measurements. In four cells of various glasses, VASP's wavenumbers agreed within about 5 cm⁻¹ (root mean square). So small a cell describes the lowest band poorly, and overstates a localised mode's participation ratio.", "columns": ["per cent of the modes", "their mean diffusivity in mm²/s", "per cent of the conductivity at 300 K", "their mean participation ratio at Γ", "per cent of the infrared intensity at Γ, by the Born charges of every cell"], "by_wavenumber_per_cm": {"0 to 100": [4.2, 1.003, 12.8, 0.45, 0.3], "100 to 200": [11.8, 0.73, 25.4, 0.5, 1.0], "200 to 300": [13.3, 0.607, 22.2, 0.47, 3.1], "300 to 400": [13.6, 0.487, 16.2, 0.48, 6.0], "400 to 500": [11.1, 0.391, 9.3, 0.46, 9.8], "500 to 600": [8.9, 0.349, 5.5, 0.37, 8.6], "600 to 700": [7.7, 0.343, 3.9, 0.35, 9.6], "700 to 800": [7.7, 0.257, 2.3, 0.3, 10.7], "800 to 900": [5.6, 0.189, 1.0, 0.19, 12.1], "900 to 1000": [4.6, 0.112, 0.4, 0.1, 9.5], "1000 to 1100": [6.2, 0.168, 0.5, 0.13, 17.1], "1100 to 1200": [4.6, 0.261, 0.5, 0.12, 11.1], "1200 to 1300": [0.6, 0.183, 0.0, 0.05, 1.1]}}, "dielectric_response": {"method": "Perturbation theory in r²SCAN+rVV10 by our DFT code, on a shifted 2×2×2 mesh, with the ions' part from the harmonic modes at Γ. One soft mode can dominate that part in a cell, so these are medians over every cell.", "known_error": "These weren't themselves checked against measurements. In 356 oxide cells both constants were a median 2% above those of a method in VASP, whose static constant erred by about 25% against measured oxides. That one was 1.6 to 1.8 times too high for five of nine films with much La or Zr, and only 0.4 to 0.6 of the four highest measured constants, those of Nb₂O₅, SrTa₂O₆, LaLuO₃ and a bismuth borate.", "electronic_dielectric_constant": 2.5, "static_dielectric_constant": 6.28, "mean_born_charges_e": {"Al": 2.72, "O": -1.7, "Si": 3.18}}, "run_times": ["r²SCAN+rVV10 relaxation, perturbation theory with a field and Allen–Feldman sums in our DFT code, 6 runs (98 to 101 atoms): 266 to 436 s each on 16 vCPUs (AMD EPYC)."]}